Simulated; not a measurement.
{"formula": "Ba3CoC4", "space_group": "C2/m", "property": "Bader charges", "method": {"name": "r²SCAN, with Bader's analysis of the density", "program": "our DFT code", "known_error": "In our tests on over 100 crystals, our DFT code's and VASP's mean charges of an element differed by 0.01 e in the median, and by about 0.3 e at most, in perchlorates, where our DFT code's match a calculation with all the electrons."}, "notes": ["Sites are numbered by element in the order of the structure's list, and are given only where an element's atoms differ by 0.05 e or more.", "A Bader charge is not an oxidation state: in a salt it's usually smaller, and in an alloy it also counts how the atoms share the space.", "Our own script averages the atoms' charges, and gives any maximum of the density on a bond between two like atoms of a non-metal or metalloid to those atoms.", "Electrons between the atoms, as in an electride, count as an atom's unless the density has a maximum there.", "The remaining notes are on the crystal's structure and ground state.", "r²SCAN puts the magnetic metals Cr, Fe and Co too low in energy beside many of their compounds, so one that has been made can seem unstable, most of all where that element is among its competing phases.", "r²SCAN can give a metal moments that are too large, or that the real one lacks, and can choose the wrong order."], "structure": {"cell": {"a": 16.881, "b": 4.058, "c": 5.015, "beta": 99.79}, "sites": [["Ba", "2a", 0, 0, 0], ["Ba", "4i", 0.1709, 0, 0.7129], ["Co", "2d", 0, 0.5, 0.5], ["C", "4i", 0.347, 0, 0.7716], ["C", "4i", 0.4092, 0, 0.6517]], "relaxed_in": "r²SCAN", "starting_structure": "a calculated one from the Alexandria database"}, "values": {"mean_charges_e": {"Ba": 1.27, "Co": -0.17, "C": -0.91}, "charges_of_unlike_sites_e": {"Ba1": 1.21, "Ba2": 1.3, "C1": -0.86, "C2": -0.96}, "mean_basin_volumes_Å3": {"Ba": 27.3, "Co": 20.0, "C": 16.9}}, "ground_state": {"method": "r²SCAN", "program": "our DFT code", "energy_above_hull_meV_per_atom": 42, "magnetic_order": "antiferromagnetic"}, "run_times": {"this_property": ["Our DFT code, r²SCAN single point with Bader charges (16 atoms, 288 k-points, spin-polarised): 66 s on 16 vCPUs (AMD EPYC)."]}}